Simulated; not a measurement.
{"formula": "Pd6S", "space_group": "P-31c", "property": "electric field gradients and quadrupole couplings", "method": {"name": "r²SCAN", "program": "dft", "known_error": "In our tests on 74 crystals, 83 quadrupole couplings of various elements lay typically 10% from the measured ones, and within 25% four times in five, though small ones can be far off."}, "notes": ["The gradients are for atoms at rest. Vzz is the tensor's principal value of largest size. A coupling is the size of eQVzz/h, for the isotope's tabulated quadrupole moment Q (Stone, IAEA, INDC(NDS)-0833, 2021)."], "caution": "Some of these results are doubtful; see the notes after them.", "values": {"sites": {"Pd": {"Vzz_1e21_V_per_m2": null}, "S": {"Vzz_1e21_V_per_m2": -0.44, "asymmetry": 0.0, "Vzz_axis": "along c", "isotope": "33S", "quadrupole_coupling_size_MHz": 0.74, "highest_NQR_line_MHz": 0.37}}}, "structure": {"cell": {"a": 5.083, "c": 9.59}, "sites": [["Pd", "12i", 0.0308, 0.3374, 0.6163], ["S", "2c", "1/3", "2/3", 0.25]], "relaxed_in": "r²SCAN", "starting_structure": "a calculated one, made by putting other elements into a structure from the Materials Project or the Crystallography Open Database and relaxing it with the learned potential PET-OMat"}, "ground_state": {"method": "r²SCAN", "program": "dft", "energy_above_hull_meV_per_atom": 4, "magnetic_order": "none"}, "notes_on_the_results": {"notes": ["In 10²¹ V/m², Vzz comes out as +4.96 (asymmetry 0.34) at Pd. That isn't given as a value, since it's what is left of large parts that cancel, on which our codes have disagreed.", "At S, a coarser mesh of k-points changes the gradient by 9%.", "By Löwdin's projections, S's p orbital along the axis of Vzz holds 1.39 electrons, and the two across it 1.37 each on average. These counts move charge from anions to cations, so they compare only between sites with like neighbours, and to about 0.03 electron. In our tests an imbalance of under 0.2 electron followed the gradient poorly."]}, "run_times": {"this_property": ["r²SCAN single point with electric field gradients, 2 runs (14 atoms): 7 s (600 k-points) and 11 s (1,183 k-points) on 16 vCPUs (AMD EPYC).", "r²SCAN single point (14 atoms, 600 k-points): 13 s on 16 vCPUs (AMD EPYC).", "Together these used 8.3 vCPU-minutes."]}}